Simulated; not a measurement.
{"material": "amorphous SiO₂/largely crystalline HfO₂ with an oxide layer of 75% Ga and 25% Sc", "family": "dipole layers between amorphous silica and largely crystalline hafnia", "design": {"dopant": "Sc", "codopant": "Ga", "share": 75}, "added_cations_1e14_per_cm2": {"Ga": 5.44, "Sc": 1.81}, "method": "Learned potentials made this structure. NEP89 quenched the two films, and PET-MAD relaxed them, and then, with every mass set to 25 u, melted the middle of the stack at 5000 K, held it at 3200 K for 4.5 ps, cooled it to 1400 K in 9 ps and then to 100 K, and relaxed it. r²SCAN at 500 eV (PAW, Γ point, dipole correction) then relaxed it for up to 12 steps, towards 0.12 eV/Å. Atoms tagged 0 stayed where the potentials put them, and those tagged 2 moved as one body. The undoped stacks' and crystalline oxides' values were calculated beforehand in the DFT code, with the same PAW files. A threshold shift is the vacuum step of a blank, which is the same stack with a layer of HfO₂, less this stack's.", "check_against_measurements": "This method missed its check: for six elements, differences between mean shifts were 0.32 V off, where 0.25 was allowed and predicting no change gives 0.44. That supports a large change's direction, and not its size. The other quantities are unchecked. No measured shift was compared for Ga. Measured with Sc alone, in other stacks: −0.05 V for a whole film of its oxide, with fixed charge taken out (Adachi et al., ECS Transactions 11(4), 157, 2007).", "limits": "There is no silicon channel, gate metal or fixed charge, and the layer was put at the interface by hand. The potentials have no explicit long-range electrostatics. PET-MAD's energies favour large dipoles more than r²SCAN's do, so it probably exaggerates differences between layers. The slab's free faces can set its gap. The melt's height is fixed by an assumed volume for each oxide, which the added thickness mostly repeats.", "note": "This is one small glass. Its step scatters from glass to glass by 0.6 to 1.2 V, depending on the layer, so only the mean of many is a prediction. A state's shares are as the DFT code divides it among the atoms, and another division would give other shares.", "zero_of_the_shifts": "The blank only adds HfO₂ to HfO₂, which should shift nothing, yet its vacuum step lies 0.26 ± 0.05 V from that of the stack with no layer, for an unknown cause. So the zero of these shifts is unsure by about that much, and those from the blank were mostly more negative than the measured ones.", "threshold_shift_of_all_cells_V": {"mean": 0.043, "standard_error": 0.068, "cells": 127, "mean_from_the_stack_with_no_layer": 0.308}, "r2SCAN": {"vacuum_step_hafnia_less_silica_eV": -0.34, "slab_gap_eV": 3.55, "highest_filled_state_shares": {"O": 0.95, "Si": 0.0, "Hf": 0.05, "Ga": 0.0, "Sc": 0.0}, "lowest_empty_state_shares": {"O": 0.58, "Si": 0.09, "Hf": 0.01, "Ga": 0.28, "Sc": 0.04}, "threshold_shift_V": -0.457, "largest_force_left_eV_per_angstrom": 0.086, "dopants": {"Ga": {"effective_coordination_number": 3.95, "oxygen_bond_angstrom": 1.864, "share_of_its_oxygens_on_Si": 0.58, "share_of_its_oxygens_on_Hf": 0.37}, "Sc": {"effective_coordination_number": 3.9, "oxygen_bond_angstrom": 1.998, "share_of_its_oxygens_on_Si": 0.33, "share_of_its_oxygens_on_Hf": 0.5}}, "Si_O_Si_bridges": 42, "oxygens_on_one_Si": 12, "O_O_bonds": 0}, "structure_from_the_learned_potentials": {"cell_angstrom": [10.5, 10.5, 29.0], "elements": "O Si O O Si O O O Si O O O Si Si O O Si O O Si Si Si O O O O O O O Si Si O O Si O Si Si O Si O O O O O O O Si O O Si O Si O Si O Si O O O Si O O O Si O O Si Si O O O O O O Hf O O Hf O Hf O Hf O O Hf O O O O O O Hf O O Hf Hf O O Hf O Hf O O O O O O Hf Hf Hf O Hf O Hf Hf O Hf O O O O Hf O O O Hf Hf O O Hf O O O Hf O O Hf O O O Hf O O O O O Ga O O Ga O O Ga Sc O Sc O Ga O O O Ga Ga O", "tags": "11101001111001111000000001101101110011010000100011111010011010010000101122212222121121212211212111112211211111222112112211221221122212111222122111111111111111111111", "positions_angstrom": [[7.919, 7.484, 10.751], [7.328, 6.975, 12.185], [5.957, 6.142, 9.39], [5.727, 4.44, 7.572], [4.949, 8.778, 11.713], [9.86, 3.636, 6.173], [4.069, 10.345, 7.911], [6.173, 8.072, 12.476], [1.741, 3.2, 13.227], [6.795, 3.728, 9.825], [1.562, 10.137, 11.816], [3.89, 1.062, 5.569], [5.192, 7.603, 6.357], [6.073, 4.306, 13.012], [0.8, 4.995, 10.314], [3.186, 5.887, 9.54], [1.567, 6.24, 9.603], [2.062, 2.992, 5.922], [9.553, 6.292, 6.331], [6.739, 4.906, 8.73], [4.602, 10.347, 6.366], [10.162, 10.208, 6.799], [0.714, 2.523, 8.109], [4.682, 3.587, 5.485], [3.867, 2.398, 7.827], [6.916, 7.91, 19.681], [2.355, 4.616, 13.55], [0.279, 1.008, 6.001], [8.904, 2.247, 9.275], [8.498, 8.6, 9.688], [3.622, 2.554, 6.208], [1.435, 7.6, 10.472], [5.295, 10.451, 11.826], [5.892, 1.463, 11.417], [6.201, 0.14, 6.534], [4.479, 6.776, 9.2], [2.062, 1.065, 11.153], [0.498, 1.436, 10.614], [4.22, 1.172, 8.853], [5.426, 1.514, 9.842], [7.399, 4.626, 5.597], [4.439, 8.884, 5.659], [8.222, 4.952, 8.044], [5.248, 6.187, 5.562], [1.705, 2.333, 17.866], [1.017, 6.368, 8.038], [5.783, 4.693, 5.98], [9.318, 7.638, 8.666], [8.189, 7.014, 13.6], [10.338, 4.732, 11.623], [10.093, 0.626, 13.511], [0.699, 0.892, 14.713], [1.474, 2.302, 14.538], [8.778, 4.847, 6.497], [5.569, 2.848, 12.333], [7.301, 9.563, 7.036], [8.658, 9.953, 6.258], [0.355, 3.448, 12.463], [2.957, 0.927, 9.87], [10.303, 7.266, 7.422], [7.526, 1.676, 11.35], [10.142, 0.188, 8.353], [4.367, 7.405, 7.727], [8.057, 2.954, 10.441], [7.586, 9.566, 8.639], [0.325, 8.695, 6.768], [10.347, 1.604, 9.12], [0.586, 2.57, 6.493], [8.922, 4.098, 11.133], [6.732, 8.081, 6.634], [3.677, 8.281, 12.622], [4.635, 8.129, 10.235], [8.678, 9.347, 21.501], [5.178, 6.624, 21.7], [1.679, 8.098, 23.086], [4.842, 5.076, 13.745], [3.42, 1.702, 23.51], [10.425, 0.262, 21.98], [5.172, 4.094, 21.503], [10.425, 5.51, 21.987], [10.192, 6.055, 12.461], [5.18, 8.097, 23.09], [1.625, 5.195, 17.878], [1.683, 10.273, 17.754], [6.926, 0.26, 21.987], [3.664, 6.143, 15.893], [6.924, 1.7, 23.515], [6.803, 2.644, 19.567], [10.428, 9.393, 23.453], [1.676, 6.623, 21.698], [9.822, 5.892, 15.517], [8.598, 3.664, 19.397], [1.675, 1.374, 21.694], [8.613, 7.508, 17.87], [8.672, 2.846, 23.091], [5.142, 8.977, 19.364], [5.054, 2.346, 17.688], [6.999, 10.416, 19.652], [6.74, 1.112, 17.968], [3.424, 2.653, 19.686], [1.673, 2.846, 23.087], [6.932, 9.393, 23.463], [10.425, 2.708, 19.63], [7.232, 0.254, 16.222], [3.428, 6.954, 23.51], [3.328, 10.461, 19.873], [4.978, 10.343, 17.925], [1.654, 3.829, 19.376], [10.442, 1.227, 18.178], [3.374, 6.414, 18.002], [10.425, 1.699, 23.511], [3.426, 5.511, 21.985], [8.677, 6.624, 21.699], [5.139, 3.753, 19.403], [1.605, 9.038, 19.401], [8.675, 1.377, 21.698], [10.3, 6.284, 18.028], [10.411, 5.221, 19.807], [3.43, 9.396, 23.461], [10.43, 6.951, 23.514], [8.612, 2.114, 17.97], [8.696, 8.934, 19.409], [5.184, 9.344, 21.505], [5.176, 1.373, 21.701], [6.861, 5.18, 19.837], [8.679, 8.097, 23.088], [6.925, 5.509, 21.988], [0.012, 10.482, 19.88], [8.643, 4.989, 17.904], [3.425, 0.26, 21.984], [6.916, 4.142, 23.464], [1.682, 9.345, 21.5], [3.426, 5.23, 19.779], [5.172, 2.848, 23.089], [9.236, 10.015, 17.84], [10.488, 7.83, 19.505], [3.392, 1.197, 18.262], [8.667, 4.096, 21.506], [6.93, 6.95, 23.515], [1.673, 4.095, 21.504], [6.921, 6.433, 18.206], [10.418, 4.142, 23.46], [3.421, 4.145, 23.461], [6.725, 5.451, 12.038], [9.979, 8.708, 15.359], [5.089, 5.002, 17.805], [1.925, 8.297, 12.067], [10.226, 0.951, 16.017], [6.772, 6.14, 16.106], [10.185, 7.04, 14.089], [5.173, 7.516, 17.93], [1.457, 7.556, 13.712], [10.129, 0.06, 11.858], [5.294, 4.924, 15.787], [9.244, 9.617, 10.699], [3.166, 6.297, 14.0], [1.543, 7.685, 17.359], [8.848, 10.042, 16.01], [1.812, 10.231, 14.937], [3.274, 7.917, 19.446], [7.075, 4.137, 14.321], [8.099, 5.616, 14.974], [1.183, 9.079, 16.2], [2.568, 2.171, 12.188]]}, "structure_after_r2SCAN": {"cell_angstrom": [10.5, 10.5, 29.0], "elements": "O Si O O Si O O O Si O O O Si Si O O Si O O Si Si Si O O O O O O O Si Si O O Si O Si Si O Si O O O O O O O Si O O Si O Si O Si O Si O O O Si O O O Si O O Si Si O O O O O O Hf O O Hf O Hf O Hf O O Hf O O O O O O Hf O O Hf Hf O O Hf O Hf O O O O O O Hf Hf Hf O Hf O Hf Hf O Hf O O O O Hf O O O Hf Hf O O Hf O O O Hf O O Hf O O O Hf O O O O O Ga O O Ga O O Ga Sc O Sc O Ga O O O Ga Ga O", "tags": "11101001111001111000000001101101110011010000100011111010011010010000101122212222121121212211212111112211211111222112112211221221122212111222122111111111111111111111", "positions_angstrom": [[7.84, 7.411, 10.702], [7.186, 6.849, 12.093], [5.964, 6.155, 9.356], [5.727, 4.44, 7.572], [4.891, 8.737, 11.711], [9.86, 3.636, 6.173], [4.069, 10.345, 7.911], [6.107, 7.999, 12.449], [1.519, 3.103, 13.238], [6.751, 3.678, 9.768], [1.511, 10.065, 11.752], [3.89, 1.062, 5.569], [5.192, 7.603, 6.357], [5.902, 4.182, 12.824], [0.81, 4.928, 10.265], [3.195, 5.857, 9.513], [1.575, 6.202, 9.594], [2.062, 2.992, 5.922], [9.553, 6.292, 6.331], [6.739, 4.906, 8.73], [4.602, 10.347, 6.366], [10.162, 10.208, 6.799], [0.714, 2.523, 8.109], [4.682, 3.587, 5.485], [3.867, 2.398, 7.827], [6.537, 7.504, 19.426], [2.123, 4.522, 13.527], [0.279, 1.008, 6.001], [8.904, 2.236, 9.278], [8.441, 8.546, 9.674], [3.622, 2.554, 6.208], [1.435, 7.532, 10.495], [5.27, 10.389, 11.775], [5.885, 1.374, 11.338], [6.201, 0.14, 6.534], [4.479, 6.776, 9.2], [2.041, 1.013, 11.175], [0.504, 1.396, 10.585], [4.22, 1.172, 8.853], [5.522, 1.388, 9.738], [7.399, 4.626, 5.597], [4.439, 8.884, 5.659], [8.222, 4.952, 8.044], [5.248, 6.187, 5.562], [1.301, 1.951, 17.604], [1.017, 6.368, 8.038], [5.783, 4.693, 5.98], [9.318, 7.638, 8.666], [8.047, 6.726, 13.48], [10.296, 4.703, 11.54], [9.905, 0.624, 13.363], [0.442, 0.792, 14.625], [1.175, 2.238, 14.551], [8.778, 4.847, 6.497], [5.401, 2.739, 12.146], [7.301, 9.563, 7.036], [8.658, 9.953, 6.258], [0.193, 3.369, 12.37], [3.011, 0.969, 9.936], [10.303, 7.266, 7.422], [7.511, 1.68, 11.343], [10.142, 0.188, 8.353], [4.367, 7.405, 7.727], [8.024, 2.95, 10.415], [7.586, 9.566, 8.639], [0.325, 8.695, 6.768], [10.347, 1.604, 9.12], [0.586, 2.57, 6.493], [8.844, 4.177, 11.029], [6.732, 8.081, 6.634], [3.608, 8.247, 12.598], [4.601, 8.106, 10.223], [8.271, 8.892, 21.205], [4.772, 6.169, 21.404], [1.272, 7.643, 22.79], [4.644, 4.895, 13.543], [3.014, 1.247, 23.214], [10.018, -0.193, 21.684], [4.765, 3.64, 21.207], [10.018, 5.056, 21.69], [10.215, 6.049, 12.354], [4.774, 7.642, 22.794], [1.252, 4.83, 17.6], [1.296, 9.901, 17.486], [6.52, -0.195, 21.691], [3.42, 5.809, 15.706], [6.518, 1.245, 23.219], [6.399, 2.221, 19.261], [10.022, 8.938, 23.157], [1.27, 6.168, 21.402], [9.59, 5.681, 15.4], [8.211, 3.279, 19.098], [1.268, 0.919, 21.398], [8.218, 7.127, 17.578], [8.266, 2.392, 22.795], [4.768, 8.602, 19.076], [4.663, 1.983, 17.352], [6.599, 9.998, 19.33], [6.345, 0.738, 17.659], [3.043, 2.235, 19.392], [1.266, 2.391, 22.791], [6.525, 8.938, 23.167], [10.031, 2.297, 19.393], [6.878, -0.004, 15.856], [3.021, 6.499, 23.214], [2.944, 10.046, 19.565], [4.6, 9.971, 17.623], [1.255, 3.435, 19.085], [10.047, 0.843, 17.965], [2.999, 6.035, 17.758], [10.018, 1.244, 23.215], [3.02, 5.056, 21.689], [8.271, 6.169, 21.403], [4.75, 3.336, 19.117], [1.23, 8.627, 19.109], [8.268, 0.922, 21.401], [9.922, 5.897, 17.694], [9.994, 4.788, 19.488], [3.024, 8.941, 23.165], [10.023, 6.496, 23.218], [8.226, 1.739, 17.709], [8.316, 8.532, 19.105], [4.777, 8.889, 21.209], [4.77, 0.918, 21.405], [6.488, 4.748, 19.553], [8.273, 7.642, 22.791], [6.519, 5.054, 21.692], [-0.401, 10.029, 19.594], [8.253, 4.598, 17.575], [3.019, -0.195, 21.688], [6.509, 3.687, 23.168], [1.276, 8.89, 21.204], [3.032, 4.8, 19.49], [4.766, 2.393, 22.793], [8.814, 9.653, 17.537], [10.122, 7.413, 19.163], [3.006, 0.813, 17.964], [8.26, 3.641, 21.21], [6.523, 6.495, 23.219], [1.266, 3.64, 21.208], [6.531, 6.056, 17.966], [10.011, 3.687, 23.164], [3.015, 3.69, 23.165], [6.509, 5.37, 11.875], [9.718, 8.53, 15.05], [4.755, 4.638, 17.559], [1.839, 8.243, 12.114], [9.875, 0.717, 15.835], [6.423, 5.81, 15.863], [10.0, 6.888, 14.005], [4.797, 7.154, 17.666], [1.346, 7.49, 13.756], [10.098, 0.013, 11.761], [4.991, 4.532, 15.577], [9.175, 9.537, 10.692], [3.033, 6.164, 13.876], [1.234, 7.346, 17.024], [8.515, 9.816, 15.717], [1.563, 10.138, 14.785], [2.891, 7.506, 19.187], [6.919, 3.904, 14.078], [7.867, 5.352, 14.862], [0.947, 8.794, 15.886], [2.434, 2.08, 12.283]]}, "run_times": ["melt and quench of 2 cells with the learned potential PET-MAD, 64 runs (164 atoms): 2,055 to 5,384 s each on 4 vCPUs (AMD EPYC, Intel Xeon).", "r²SCAN relaxation, 128 runs (164 atoms): 103 to 858 s each on 16 vCPUs (AMD EPYC, Intel Xeon).", "HSE06 single point, 4 runs (164 atoms): 388 to 704 s each on 16 vCPUs (AMD EPYC, Intel Xeon)."]}